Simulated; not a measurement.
{"formula": "Fe0.5V0.5Pd3", "space_group": "Pm-3m", "property": "random alloy", "of": {"alloy": "Fe1-xVxPd3", "x": 0.5}, "method": {"name": "r²SCAN on a special quasirandom cell of 64 atoms, at 0 K and without the entropy of mixing", "program": "The DFT code, and icet 4.0 for the arrangement", "known_error": "We have no test on such alloys, and in our tests on eight alloys of two metals, the mixing energy missed the measured or fitted one by 17 meV per atom on average, and by 48 in Cu–Au."}, "notes": ["In our tests on metals, r²SCAN made strong magnets' moments 14% too large on average, and gave moments to many that have no magnetic order, which can also shift a mixing energy.", "The distances are means over each shared site's 12 nearest atoms.", "r²SCAN puts the magnetic metals Cr, Fe and Co too low in energy beside many of their compounds, so one that has been made can seem unstable, most of all where that element is among its competing phases. In our tests, the formation energies of CoSb, Co₂P, Zr₂Co, HfCo₂, FeGe, FeSi and Cr₃Si lay about 0.1 to 0.2 eV per atom above measured ones, but those of Pt's alloys with Cr or Fe (CrPt₃, FePt, FePt₃ and Fe₃Pt) lay about as far below."], "structure": {"cell": {"a": 3.866}, "sites": [[{"Fe": 0.5, "V": 0.5}, "1a", 0, 0, 0], ["Pd", "3c", 0, 0.5, 0.5]], "relaxed_in": "r²SCAN", "starting_structure": "one between the relaxed FePd3 and VPd3, both begun in the structure of FePd3, which is a calculated one from the Materials Project"}, "values": {"mixing_energy_meV_per_atom": -0.2, "interaction_parameter_eV_per_shared_site": -0.004, "formation_energy_eV_per_atom": -0.216, "net_spin_moment_μB_per_atom": 0.73, "mean_sizes_of_spin_moments_in_atomic_spheres_μB": {"Fe": 3.61, "V": 1.5, "Pd": 0.12}, "density_g_per_cm3": 10.71, "volume_Å3_per_atom": 14.45, "volume_above_vegards_law_percent": -0.3, "mean_nearest_neighbour_distances_Å": {"Fe–Pd": 2.74, "V–Pd": 2.73}}, "ground_state": {"method": "r²SCAN", "program": "dft", "energy_above_hull_meV_per_atom": 4}, "notes_on_the_results": {"notes": ["Among measured and predicted phases the hull is of VPd3 (I4/mmm), Fe2Pd7 (Fmmm) and VFe2Pd6 (Fmmm), and lies 4 meV per atom below the end members in this structure, from which the mixing energy is taken.", "The mixing energy takes the end members on the cell's own k-points, and would be −0.2 meV per atom with them on their usual meshes. In our tests on small cells of metals, the k-points left errors of up to 4 meV per atom in the mixing energy.", "The cell's spins were started in the ferromagnetic order that was found for FePd3. Another cell, which was started in VPd3's order, gave a mixing energy of 9.5 meV per atom, at x = 0.5. No other start was tried, so a lower state may exist, and a real alloy's spins may be disordered. The mixing energy is taken from each end member's own lowest state, which for VPd3 is antiferromagnetic.", "The structure is the supercell's average, in FePd3's symmetry, and the atoms lie up to 0.01 Å from its sites. A learned potential took the relaxation's first steps, and DFT finished it.", "The formation energy is relative to ferromagnetic bcc Fe, bcc V and fcc Pd (ferromagnetic in r²SCAN, unlike the real metal; the moments lower it by about 10 meV per atom).", "Another structure of this formula, one built by analogy with a form of MnFePd₆, in space group P4/mmm, lies 2 meV per atom below the crystal, which counts as a tie, and has nearly the same volume."]}, "run_times": {"this_property": ["r²SCAN single point, 20 runs: from 4 s (4 atoms, 686 k-points, light settings) to 58 s (8 atoms, 810 k-points, spin-polarised) on 4 vCPUs, summing to 7.2 min.", "r²SCAN single point (16 atoms, 256 k-points, spin-polarised, light settings): 17 s on 16 vCPUs (AMD EPYC).", "r²SCAN single point, 2 runs (64 atoms, 5×5×5 k-mesh, spin-polarised): 68 to 81 min each on 32 vCPUs (AMD EPYC).", "r²SCAN relaxation, 2 runs (4 atoms, 686 k-points, spin-polarised, 4 steps): 14 to 46 s each on 4 vCPUs (AMD EPYC).", "r²SCAN relaxation, 5 runs (spin-polarised): from 19 s (4 atoms, 3,456 k-points, 4 steps) to 9.3 h (64 atoms, 60 k-points, 5 steps) on 16 vCPUs, summing to 14 h.", "r²SCAN single point with band energies, 2 runs (spin-polarised): 27 s (8 atoms, 9×9×9 k-mesh, bands at 72 k-points) and 51 s (4 atoms, 3,456 k-points, bands at 140 k-points) on 4 vCPUs.", "The learned potential PET-OMat, first guess at the structure, which DFT may not use (4 atoms): 7 s on 4 vCPUs (AMD EPYC).", "The learned potential PET-OMat, relaxations of the shaken end members, with the choice of their supercell, 2 runs (64 atoms): 28 to 29 s each on 4 vCPUs (AMD EPYC).", "icet and the learned potential PET-OMat, search for a special quasirandom structure, and its relaxation to start DFT from, 2 runs (64 atoms): 24 to 27 s each on 4 vCPUs (AMD EPYC).", "Together these used 301 vCPU-hours.", "Its runs, timed or not, include those on its pure end members."]}}